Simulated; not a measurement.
{"formula": "HfTiP", "space_group": "Pnma", "property": "Bader charges", "method": {"name": "r²SCAN, with Bader's analysis of the density", "program": "our DFT code", "known_error": "In our tests on over 100 crystals, our DFT code's and VASP's mean charges of an element differed by 0.01 e in the median, and by about 0.3 e at most, in perchlorates, where our DFT code's match a calculation with all the electrons."}, "notes": ["A Bader charge is not an oxidation state: in a salt it's usually smaller, and in an alloy it also counts how the atoms share the space.", "Our own script averages the atoms' charges, and gives any maximum of the density on a bond between two like atoms of a non-metal or metalloid to those atoms.", "Electrons between the atoms, as in an electride, count as an atom's unless the density has a maximum there.", "The values leave out spin–orbit coupling."], "caution": "The crystal's structure or ground state is in some doubt; see the notes after the results.", "structure": {"cell": {"a": 6.705, "b": 3.54, "c": 8.123}, "sites": [["Hf", "4c", 0.0379, 0.25, 0.168], ["Ti", "4c", 0.1346, 0.25, 0.5589], ["P", "4c", 0.2605, 0.25, 0.8596]], "relaxed_in": "r²SCAN", "starting_structure": "a calculated one from the Open Quantum Materials Database"}, "values": {"mean_charges_e": {"Hf": 1.2, "Ti": 0.89, "P": -2.09}, "mean_basin_volumes_Å3": {"Hf": 15.5, "Ti": 11.7, "P": 21.0}}, "ground_state": {"method": "r²SCAN", "program": "our DFT code", "energy_above_hull_meV_per_atom": 0, "magnetic_order": "ferromagnetic", "kind_of_order_is_decided_in_this_method": false}, "notes_on_the_results": {"notes": ["The remaining notes are on the crystal's structure and ground state.", "The magnetic order is undecided, since the lowest states are too close to rank with confidence. DFT often gives a metal weak moments that the real one lacks, so this one's may not be real."]}, "run_times": {"this_property": ["Our DFT code, r²SCAN single point with Bader charges (12 atoms, 420 k-points, spin-polarised): 53 s on 16 vCPUs (AMD EPYC)."]}}